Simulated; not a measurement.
{"formula": "Y2ZrPt9", "space_group": "P4/mmm", "property": "plasma frequency and Fermi velocity", "method": {"name": "r²SCAN", "program": "The DFT code and BoltzTraP2 26.3.1", "known_error": "In our tests on 28 metals, its plasma frequencies missed the measured ones by 13% in the median and were mostly too high, most of all in the magnets Fe and FeSn, at 1.7 and 2.6 times the measured."}, "notes": ["BoltzTraP2 interpolated the bands from 1656 irreducible k-points. The sums over the Fermi surface are at 300 K, without spin–orbit coupling. The plasma frequency is Drude's, unscreened. All electrons are taken to have one mean free path λ, which isn't calculated. Correlations that make electrons heavier are left out."], "values": {"plasma_frequency_eV": 3.99, "rms_fermi_velocity_1e5_m_per_s": 4.44, "resistivity_times_mean_free_path_1e-16_ohm_m2": 15.8, "lowest_plasma_frequency_eV": 3.82, "highest_plasma_frequency_eV": 4.08, "resistivity_times_mean_free_path_along_best_axis_1e-16_ohm_m2": 15.1, "resistivity_times_mean_free_path_along_worst_axis_1e-16_ohm_m2": 17.5}, "structure": {"cell": {"a": 4.071, "c": 12.217}, "sites": [["Y", "2g", 0, 0, 0.3325], ["Zr", "1a", 0, 0, 0], ["Pt", "1c", 0.5, 0.5, 0], ["Pt", "2e", 0, 0.5, 0.5], ["Pt", "2h", 0.5, 0.5, 0.3296], ["Pt", "4i", 0, 0.5, 0.1595]], "relaxed_in": "r²SCAN", "starting_structure": "a calculated one from the Alexandria database"}, "ground_state": {"method": "r²SCAN", "program": "dft", "energy_above_hull_meV_per_atom": 0, "magnetic_order": "none"}, "notes_on_the_results": {"notes": ["The plasma frequency is 4.08 eV in the ab plane and 3.82 along c, with a root mean square of 3.99. On their own k-mesh, these sums have 0.52 states per eV and atom at the Fermi level.", "The resistivity times λ is 15.1 × 10⁻¹⁶ Ω m² in the ab plane and 17.5 along c, with a harmonic mean of 15.8."]}, "run_times": {"this_property": ["r²SCAN single point with band energies (12 atoms, 256 k-points, bands at 50 k-points): 19 s on 4 vCPUs (AMD EPYC).", "r²SCAN single point with band energies, 9 runs (12 atoms, 256 k-points): from 11 s (bands at 112 k-points) to 53 s (bands at 320 k-points) on 16 vCPUs (AMD EPYC), summing to 3.7 min.", "BoltzTraP2, band interpolation and Boltzmann transport, 5 runs (12 atoms, 8 bands): from 5 s (50 irreducible k-points) to 29 s (1,656 irreducible k-points) on 4 vCPUs (AMD EPYC), summing to 59 s.", "Together these used 64 vCPU-minutes."]}}